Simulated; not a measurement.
{"formula": "MoS2", "space_group": "P6_3/mmc", "property": "phonon-limited carrier mobility", "of": {"carriers": "holes"}, "method": {"name": "Iterated Boltzmann equation with all phonons and electron–phonon matrix elements in PBEsol at the structure given, dipoles and quadrupoles included, on bands that our own script fitted to HSE06's, without spin–orbit coupling", "program": "ABINIT 10.8.3, and our DFT code for HSE06's bands", "known_error": "It leaves out defects, dopants and two-phonon scattering, and in our tests on ten mobilities it gave 0.7 to 3.2 times the measured value, and typically 1.7 times. None of those ten was across layers, where GaSe's electrons got 5 to 6.5 times their measured mobility."}, "notes": ["The conductivity mass is the harmonic mean over three axes.", "Values without an axis are means over directions.", "The phonon that bends the layers is hard to interpolate, and our own script may have corrected it, which moved that phonon by 15 to 27% in two tests.", "The acoustic phonons' share is that of the resistivity's mean over directions, on the coarser mesh of wavevectors."], "caution": "The crystal's structure or ground state is in some doubt; see the notes after the results.", "structure": {"cell": {"a": 3.173, "c": 12.435}, "sites": [["Mo", "2c", "1/3", "2/3", 0.25], ["S", "4f", "1/3", "2/3", 0.6249]], "relaxed_in": "r²SCAN+rVV10", "starting_structure": "a measured one from the Crystallography Open Database"}, "values": {"drift_mobility_300K_cm2_per_V_s": 420, "drift_mobility_by_axis_300K_cm2_per_V_s": {"a": 500, "c": 240}, "weighted_mobility_300K_cm2_per_V_s": 250, "diffusion_coefficient_300K_cm2_per_s": 11, "momentum_relaxation_time_300K_fs": 170, "acoustic_branches_share_of_resistance_to_nearest_5_percent": 60, "conductivity_mass_300K_in_electron_masses": 0.72, "conductivity_mass_by_axis_300K_in_electron_masses": {"a": 0.67, "c": 0.86}, "density_of_states_mass_of_all_valleys_300K_in_electron_masses": 0.71, "effective_density_of_states_300K_1e19_per_cm3": 1.5, "modelled_seebeck_coefficient_at_1e18_per_cm3_300K_microvolt_per_K": 400, "modelled_highest_power_factor_300K_microwatt_per_cm_K2": 28, "electronic_permittivity": 10.7, "static_permittivity": 10.8}, "measured": ["The measured electronic permittivity is 6.2, along c, by polarised infrared reflectance, on a single crystal (quoted by Xu et al., arXiv:0904.3322, 2009).", "The measured electronic permittivity is 15.2, in the basal plane, by polarised infrared reflectance, on a single crystal (quoted by Xu et al., arXiv:0904.3322, 2009)."], "ground_state": {"method": "r²SCAN+rVV10", "program": "our DFT code", "energy_above_hull_meV_per_atom": 0, "magnetic_order": "none"}, "notes_on_the_results": {"notes": ["The holes lie in one valley at Γ.", "The permittivities are PBEsol's, with its gap widened by 0.61 eV, as much as HSE06 widens it between PBEsol's edges. The atoms' motion adds next to nothing to the permittivity, so the optical phonons set up almost no electric field.", "The Seebeck coefficient and the power factor are from a model with these carriers alone, in which the conductivity is a power of the energy, fitted to the Boltzmann equation's solution. The power factor is the highest within the doping that the model covers, at about 2 × 10¹⁹ per cm³. The model leaves out scattering by dopants, screening by their carriers, and phonon drag. In our tests on 19 samples of seven crystals, within the doping that it covers, it gave 0.3 to 1.4 times the measured Seebeck coefficients, and typically 0.8 times. It gave 1.2 to 6 times four measured power factors.", "With PBEsol's own bands (conductivity mass 0.8 mₑ) and electronic permittivity (12.2), the mobility would be about 0.81 times as high. With a third as many wavevectors for the carriers, the mobility is 6% higher. That is for the mean. The coarser mesh gives 540 in the basal plane and 260 along c.", "The remaining notes are on the crystal's structure and ground state.", "At its size, the gap in r²SCAN+rVV10 is typically 20 to 40% too narrow, by our tests, and can be under half the real one."]}, "run_times": {"this_property": ["ABINIT, PBEsol search for band valleys with its ground state (6 atoms): 95 s on 32 vCPUs (Intel Xeon).", "ABINIT, PBEsol DFPT electron–phonon coupling with its ground state and iterative Boltzmann mobilities (6 atoms, 50-point q-mesh, k-meshes up to 76×76×14 near the band edge): 47 min on 60 vCPUs (Intel Xeon)."]}}